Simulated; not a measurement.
{"property": "how strain changes a hop's barrier", "host": "rock-salt MgO", "formula": "MgO", "defect": "Cd on a site of Mg paired with a vacancy of Mg", "symbol": "Cd_Mg–v_Mg", "method": "Plane-wave PAW DFT, in a supercell of 160 sites with one k-point away from Γ, Gaussian smearing of 0.01 eV and no symmetry, at 0 K and without vibrations, dispersion or spin–orbit coupling. The starts are the lowest form and the highest saddle of the lowest path for long-range travel that a search with elastic bands had found in r²SCAN, without strain and with an older build. That path keeps the vacancy within 4.3 Å of the guest. r²SCAN relaxed the atoms to 0.005 eV/Å without strain, and to 0.01 at each strain of the series. The saddle, to twice those forces, came from a minimum-mode search that tested its curvature and order once but not its ends, and was mostly followed by relaxations across that mode and our own Newton steps along it. HSE06 and PBEsol each moved the atoms again, without strain. Each method has its own lattice and elastic constants, and its cutoff's middle is 570 eV in r²SCAN, 510 eV in HSE06 and 510 eV in PBEsol. Each relaxed cell was searched for lower electronic states. A strained one starts from the unstrained structure and magnetic order, so another form may come lower under strain. Dipoles come from the stress less the perfect supercell's, averaged over the defect's own symmetry. Charged formation energies have Kumagai and Oba's correction, with r²SCAN's static permittivity and its slope in the strain. Their dipoles take the band edge's own slope, in place of the program's estimated offset. A barrier is a plain difference of energies.", "known_error": "This kind missed its check against measurements. The main methods missed five measured migration volumes, all small, by 93% of their mean size on average. Only one was in a host with a gap, germanium, where r²SCAN has the right sign but over twice the size. No saddle's anisotropy was checked. A migration volume can depend on the supercell's size, mostly in oxides and Ge. In r²SCAN a larger supercell changed 13 of 77 migration volumes by over 10% and 0.5 Å³, with a median of 19% among those. Ten of them were among the 32 in oxides, and two among the five in Ge.", "definitions": "Strain and stress are positive in tension. The conventional cell's a lies along x and its b in the plane of x and y, and tensors are listed as xx, yy, zz, yz, xz and xy. The elastic dipole is minus the formation energy's slope in the strain, with the atoms' chemical potentials fixed. The relaxation volume is that energy's slope in the pressure, where 1 Å³ is 6.24 meV/GPa. It's the crystal's change of volume at a fixed number of sites. An atom's listed neighbours are only its nearest, and may leave out bonds that are over about a tenth longer. So these volumes and the series leave out the new site that a vacancy's atom may take elsewhere, which its formation volume and enthalpy would include. A charged defect's values depend on where its electrons go, and have the Fermi level tied to the valence band's top unless they name the conduction band. Where a strain splits either edge, dipoles and slopes take its mean. The barrier is the saddle's energy over the lowest form's, which needn't lie beside it, and leaves out the defect's formation. The migration dipole is the saddle's less the mean over the lowest form's orientations, and a positive migration volume means that pressure raises the barrier. Under biaxial strain the crystal is a film on the named plane with a free face, and under uniaxial stress a bar along the named direction with free sides, both by linear elasticity. Slopes are for the printed orientation under each equivalent plane or direction. The series takes at each sign the one that lowers the energy most, as if the defect could turn, and does so for the form and the saddle separately, so it gives the easiest copy of this hop, which needn't be enough for long-range travel. The barrier's slopes hold only while a strain splits the lowest form's orientations by less than kT.", "notes": ["This charge needn't be the stable one at a given Fermi level."], "host_crystal": {"space_group": "Fm-3m", "a_b_c_Å": {"r²SCAN": [4.204, 4.204, 4.204], "HSE06": [4.202, 4.202, 4.202], "PBEsol": [4.215, 4.215, 4.215]}, "volume_per_atom_Å3": {"r²SCAN": 9.29, "HSE06": 9.27, "PBEsol": 9.36}, "bulk_modulus_GPa": {"r²SCAN": 167, "HSE06": 167, "PBEsol": 157}, "elastic_constants_in_r²SCAN_GPa": {"C11": 310, "C12": 95, "C44": 157}, "band_gap_eV": {"r²SCAN": 5.69, "HSE06": 6.55, "PBEsol": 4.62}, "gap_under_pressure_meV_per_GPa": {"r²SCAN": 61.2, "HSE06": 64.5, "PBEsol": 61.0}}, "lowest_form": {"charge": -2, "net_spin_μB": 0, "structure_in_r²SCAN": {"point_group_within_0.1_Å": "mm2", "in_words": "One Cd has 6 O at 2.17 to 2.31 Å and 11 Mg at 2.89 to 3.11 Å, and lies on a site of Mg, which in the perfect crystal has 6 neighbours at a mean 2.10 Å. A site of Mg, which in the perfect crystal has 6 neighbours at a mean 2.10 Å, is empty, with 6 O at 2.23 to 2.28 Å from its middle.", "nearest_atoms_Å": ["Cd -1.00 -1.00 0.00", "O 1.15 -1.27 0.00", "O -1.27 1.15 0.00", "O -1.10 -1.10 -2.23", "O -1.10 -1.10 2.23", "O 0.99 0.99 2.24", "O 1.00 0.99 -2.23", "O 3.25 1.00 0.00", "O 1.00 3.25 0.00", "O -1.11 -3.31 0.00", "O -3.31 -1.11 0.00", "Mg -1.04 1.03 2.06", "Mg 1.03 -1.04 -2.06", "Mg -1.04 1.03 -2.06", "Mg 1.03 -1.04 2.06", "Mg -3.24 1.03 0.00", "Mg 1.02 -3.24 0.00", "Mg -3.20 -1.09 2.11", "Mg -1.09 -3.21 -2.11", "Mg -3.20 -1.09 -2.11"]}, "Bader_charges_and_volumes_in_r²SCAN": "Cd +1.20 e and 12.6 Å³; the perfect host's Mg +1.74 e and 4.4 Å³; the perfect host's O -1.74 e and 14.1 Å³", "elastic_dipole_eV": {"r²SCAN": [13.4, 13.4, 13.5, 0.0, 0.0, -1.6], "HSE06": [13.8, 13.8, 13.9, 0.0, 0.0, -1.6], "PBEsol": [12.2, 12.2, 12.3, 0.0, 0.0, -1.4]}, "relaxation_volume_Å3": {"r²SCAN": 12.9, "HSE06": 13.3, "PBEsol": 12.4}, "relaxation_volume_with_the_Fermi_level_at_the_conduction_band_Å3": {"r²SCAN": -6.7, "HSE06": -7.3, "PBEsol": -7.1}}, "saddle": {"charge": -2, "net_spin_μB": 0, "structure_in_r²SCAN": {"point_group_within_0.1_Å": "m", "in_words": "One Cd has 6 O at 2.19 to 2.29 Å and 11 Mg at 2.81 to 3.05 Å, and lies on a site of Mg, which in the perfect crystal has 6 neighbours at a mean 2.10 Å. One Mg lies between the sites, with 2 O at 1.81 to 1.82 Å, 2 O at 2.22 Å and 2 Mg at 2.46 to 2.47 Å. A site of Mg, which in the perfect crystal has 6 neighbours at a mean 2.10 Å, is empty, with 6 O at 2.11 to 2.35 Å from its middle. A site of Mg, which in the perfect crystal has 6 neighbours at a mean 2.10 Å, is empty, with 6 O at 2.11 to 2.36 Å from its middle. The host's other largest moves are O by 0.38 Å.", "nearest_atoms_Å": ["Cd -0.77 -1.62 0.77", "Mg 0.26 0.78 -0.26", "O 1.51 0.41 -1.51", "O -1.03 0.59 1.03", "O -0.71 2.52 -1.24", "O 1.24 2.52 0.71", "O -0.76 -1.78 -1.41", "O 1.42 -1.78 0.76", "O 1.29 0.41 3.02", "O -3.02 0.41 -1.29", "O -0.77 0.42 -3.56", "O -0.81 -1.69 3.02", "O 3.56 0.42 0.78", "O -3.02 -1.69 0.80", "O -0.80 -3.91 0.80", "Mg 1.41 2.63 -1.40", "Mg -0.89 2.65 0.89", "Mg 1.34 -1.67 -1.33", "Mg 1.32 -1.62 2.84", "Mg -2.85 -1.62 -1.32"]}, "Bader_charges_and_volumes_in_r²SCAN": "Cd +1.19 e and 12.7 Å³; Mg +1.73 e and 5.1 Å³", "elastic_dipole_eV": {"r²SCAN": [20.6, 15.9, 20.6, 1.1, -8.4, -1.1], "HSE06": [21.0, 16.6, 21.0, 1.1, -8.2, -1.1], "PBEsol": [19.0, 14.3, 19.0, 1.0, -7.9, -1.0]}, "relaxation_volume_Å3": {"r²SCAN": 18.3, "HSE06": 18.7, "PBEsol": 17.7}, "relaxation_volume_with_the_Fermi_level_at_the_conduction_band_Å3": {"r²SCAN": -1.3, "HSE06": -1.9, "PBEsol": -1.8}}, "hop": {"largest_moves_between_its_ends": "Mg by (2.0, 0.0, 2.0) Å", "barrier_eV": {"r²SCAN": 2.09, "HSE06": 2.05, "PBEsol": 1.98}, "migration_dipole_eV": {"r²SCAN": [7.2, 2.4, 7.2, 1.1, -8.4, -1.1], "HSE06": [7.2, 2.8, 7.2, 1.1, -8.2, -1.1], "PBEsol": [6.8, 2.1, 6.8, 1.0, -7.9, -1.0]}, "migration_volume_Å3": {"r²SCAN": 5.4, "HSE06": 5.5, "PBEsol": 5.4}, "slopes_of_the_barrier": {"meV_per_%_of_biaxial_strain": {"(0 0 1), (1 0 0)": {"r²SCAN": -52, "HSE06": -54, "PBEsol": -47}, "(0 1 0)": {"r²SCAN": -129, "HSE06": -126, "PBEsol": -124}}, "meV_per_%_of_strain_under_uniaxial_stress": {"[1 1 0], [0 1 -1]": {"r²SCAN": -13, "HSE06": -14, "PBEsol": -12}, "[1 -1 0], [0 1 1]": {"r²SCAN": -36, "HSE06": -37, "PBEsol": -32}, "[1 0 -1]": {"r²SCAN": -150, "HSE06": -146, "PBEsol": -142}, "[1 0 1]": {"r²SCAN": 27, "HSE06": 26, "PBEsol": 26}}}, "classical_rates_with_an_assumed_prefactor_of_1e13_per_s": {"at_400_°C": {"log10_of_hops_per_s": {"r²SCAN": -2.6, "HSE06": -2.4, "PBEsol": -1.8}, "factor_at_1_GPa_of_pressure": {"r²SCAN": 0.56, "HSE06": 0.56, "PBEsol": 0.56}, "range_of_the_methods_in_decades": 0.8}}}, "agreement_of_the_methods": "Each of the defect's volumes and slopes has 3 methods. Of the 11 that aren't close to zero, they agree on every sign, and their range is a median 7% of the largest size.", "series_in_r²SCAN": {"hydrostatic_pressure": {"volume_change_%": [-1.5, 0.0, 1.5], "pressure_GPa": [2.58, 0.0, -2.42], "lowest_form": {"mean_distance_from_Cd_to_its_6_nearest_O_Å": [2.227, 2.237, 2.247], "mean_distance_from_an_empty_site_of_Mg_to_its_neighbours_Å": [2.24, 2.256, 2.271]}, "saddle": {"mean_distance_from_Cd_to_its_6_nearest_O_Å": [2.226, 2.236, 2.247], "mean_distance_from_an_empty_site_of_Mg_to_its_neighbours_less_any_that_has_left_its_site_Å": [2.229, 2.242, 2.256]}, "barrier_eV": [2.174, 2.09, 2.006]}, "biaxial_strain_on_(0 0 1)_unless_another_is_named": {"strain_%": [-2.0, -1.0, 0.0, 1.0, 2.0], "stress_GPa": [-7.88, -3.7, 0.0, 3.26, 6.12], "volume_change_per_unit_strain": 1.39, "lowest_form": {"plane": ["(0 0 1)", "(0 0 1)", null, "(0 1 0)", "(0 1 0)"], "mean_distance_from_Cd_to_its_6_nearest_O_Å": [2.218, 2.227, 2.237, 2.246, 2.256], "mean_distance_from_an_empty_site_of_Mg_to_its_neighbours_Å": [2.227, 2.242, 2.256, 2.27, 2.285]}, "saddle": {"plane": ["(0 0 1)", "(0 0 1)", null, "(0 1 0)", "(0 1 0)"], "mean_distance_from_Cd_to_its_6_nearest_O_Å": [2.215, 2.226, 2.236, 2.244, 2.252], "mean_distance_from_an_empty_site_of_Mg_to_its_neighbours_less_any_that_has_left_its_site_Å": [2.215, 2.229, 2.242, 2.254, 2.265]}, "barrier_eV": [2.18, 2.141, 2.09, 1.966, 1.853]}, "uniaxial_stress_along_[1 1 0]_unless_another_is_named": {"strain_%": [-1.0, 0.0, 1.0], "stress_GPa": [-3.4, 0.0, 3.19], "volume_change_per_unit_strain": 0.66, "lowest_form": {"direction": ["[1 1 0]", null, "[1 -1 0]"], "mean_distance_from_Cd_to_its_6_nearest_O_Å": [2.234, 2.237, 2.244], "mean_distance_from_an_empty_site_of_Mg_to_its_neighbours_Å": [2.25, 2.256, 2.264]}, "saddle": {"direction": ["[1 0 1]", null, "[1 0 -1]"], "mean_distance_from_Cd_to_its_6_nearest_O_Å": [2.233, 2.236, 2.24], "mean_distance_from_an_empty_site_of_Mg_to_its_neighbours_less_any_that_has_left_its_site_Å": [2.236, 2.242, 2.247]}, "barrier_eV": [2.08, 2.09, 1.959]}}, "run_times": ["r²SCAN relaxation and search for lower states of the perfect supercell, in the DFT code (160 atoms): 104 s on 8 vCPUs (AMD EPYC).", "r²SCAN relaxation and search for lower states, in the DFT code (159 atoms): 285 s on 8 vCPUs (Intel Xeon).", "r²SCAN relaxations and searches for lower states under strain of the perfect supercell, in the DFT code, 7 runs (160 atoms): 143 to 324 s each on 8 vCPUs (AMD EPYC).", "r²SCAN relaxations and searches for lower states under strain, in the DFT code (159 atoms): 782 s on 8 vCPUs (Intel Xeon).", "r²SCAN saddle search and search for lower states, in the DFT code (159 atoms): 645 s on 8 vCPUs (AMD EPYC 9755).", "r²SCAN saddle searches and searches for lower states under strain, in the DFT code (159 atoms): 1,134 s on 8 vCPUs (AMD EPYC 9755).", "HSE06 relaxation and search for lower states of the perfect supercell, in the DFT code (160 atoms): 27 s on one H100.", "HSE06 relaxation and search for lower states, in the DFT code (159 atoms): 30 s on one H100.", "HSE06 saddle search and search for lower states, in the DFT code (159 atoms): 25 s on one H100.", "PBEsol relaxation and search for lower states of the perfect supercell, in the DFT code (160 atoms): 60 s on 8 vCPUs (AMD EPYC).", "PBEsol relaxation and search for lower states, in the DFT code (159 atoms): 94 s on 8 vCPUs (AMD EPYC 9755).", "PBEsol saddle search and search for lower states, in the DFT code (159 atoms): 108 s on 8 vCPUs (AMD EPYC 9755)."]}